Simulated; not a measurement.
{"formula": "CaC2O4·3H2O", "space_group": "P-1", "property": "infrared spectrum", "method": {"name": "r²SCAN+rVV10, from the harmonic vibrations at Γ and the Born charges, with the response to a field in r²SCAN", "program": "dft", "known_error": "In our tests of r²SCAN on 200 measured infrared and Raman lines of 41 crystals, half of the frequencies were within 1.6% and nine in ten within 7%, soft ones worst, but no intensity was compared with a measurement."}, "notes": ["By symmetry, the optical modes are 48Ag, seen in Raman spectra alone; and 45Au, seen in infrared spectra alone.", "Only a few kinds of bond are examined in naming a mode's motion, so it may also stretch others.", "The lines are at their harmonic, transverse frequencies. Stability away from Γ wasn't calculated. Intensities are areas, averaged over directions and for a mole of the formula as it's written. A relative one has the largest as 100, and is null where symmetry forbids the line. Only the main shares of the kinetic energy are given.", "Harmonic stretches of bonds to H lie several per cent above the real ones.", "The remaining notes are on the crystal's structure and ground state.", "The gap in r²SCAN+rVV10 is typically 20 to 30% too narrow, by our tests."], "values": {"infrared_active_lines": 45, "strongest_line_cm-1": 3216, "its_intensity_km_per_mol": 2468, "total_intensity_km_per_mol": 13639, "highest_polar_longitudinal_frequency_cm-1": 3632, "lines": [{"frequency_cm-1": 66, "symmetry": "Ag", "relative_intensity": null, "raman_active": true, "kinetic_energy": "O 88%", "motion": "turns C₂O₄ groups"}, {"frequency_cm-1": 92, "symmetry": "Au", "relative_intensity": 0, "raman_active": false, "kinetic_energy": "O 81%, C 15%"}, {"frequency_cm-1": 108, "symmetry": "Ag", "relative_intensity": null, "raman_active": true, "kinetic_energy": "O 79%"}, {"frequency_cm-1": 111, "symmetry": "Au", "relative_intensity": 0, "raman_active": false, "kinetic_energy": "O 78%"}, {"frequency_cm-1": 116, "symmetry": "Ag", "relative_intensity": null, "raman_active": true, "kinetic_energy": "O 88%"}, {"frequency_cm-1": 122, "symmetry": "Ag", "relative_intensity": null, "raman_active": true, "kinetic_energy": "O 85%", "motion": "shifts H₂O groups"}, {"frequency_cm-1": 125, "symmetry": "Au", "relative_intensity": 0, "raman_active": false, "kinetic_energy": "O 82%, C 15%"}, {"frequency_cm-1": 136, "symmetry": "Au", "relative_intensity": 0, "raman_active": false, "kinetic_energy": "O 85%"}, {"frequency_cm-1": 147, "symmetry": "Ag", "relative_intensity": null, "raman_active": true, "kinetic_energy": "O 85%"}, {"frequency_cm-1": 153, "symmetry": "Ag", "relative_intensity": null, "raman_active": true, "kinetic_energy": "O 54%, Ca 41%"}, {"frequency_cm-1": 157, "symmetry": "Au", "relative_intensity": 0, "raman_active": false, "kinetic_energy": "O 77%"}, {"frequency_cm-1": 161, "symmetry": "Au", "relative_intensity": 0, "raman_active": false, "kinetic_energy": "O 78%"}, {"frequency_cm-1": 162, "symmetry": "Ag", "relative_intensity": null, "raman_active": true, "kinetic_energy": "O 67%, Ca 28%"}, {"frequency_cm-1": 166, "symmetry": "Ag", "relative_intensity": null, "raman_active": true, "kinetic_energy": "O 71%, Ca 22%", "motion": "turns C₂O₄ groups"}, {"frequency_cm-1": 180, "symmetry": "Ag", "relative_intensity": null, "raman_active": true, "kinetic_energy": "O 79%", "motion": "shifts H₂O groups"}, {"frequency_cm-1": 183, "symmetry": "Au", "relative_intensity": 1, "raman_active": false, "kinetic_energy": "O 84%"}, {"frequency_cm-1": 189, "symmetry": "Au", "relative_intensity": 2, "raman_active": false, "kinetic_energy": "O 69%, Ca 21%"}, {"frequency_cm-1": 195, "symmetry": "Ag", "relative_intensity": null, "raman_active": true, "kinetic_energy": "O 94%", "motion": "turns C₂O₄ groups"}, {"frequency_cm-1": 201, "symmetry": "Au", "relative_intensity": 1, "raman_active": false, "kinetic_energy": "O 87%"}, {"frequency_cm-1": 214, "symmetry": "Au", "relative_intensity": 2, "raman_active": false, "kinetic_energy": "O 64%, Ca 25%"}, {"frequency_cm-1": 215, "symmetry": "Ag", "relative_intensity": null, "raman_active": true, "kinetic_energy": "O 76%, Ca 15%", "motion": "shifts H₂O groups"}, {"frequency_cm-1": 222, "symmetry": "Au", "relative_intensity": 2, "raman_active": false, "kinetic_energy": "O 79%", "motion": "shifts H₂O groups"}, {"frequency_cm-1": 225, "symmetry": "Ag", "relative_intensity": null, "raman_active": true, "kinetic_energy": "O 75%, Ca 18%"}, {"frequency_cm-1": 242, "symmetry": "Au", "relative_intensity": 1, "raman_active": false, "kinetic_energy": "O 85%", "motion": "shifts H₂O groups"}, {"frequency_cm-1": 245, "symmetry": "Ag", "relative_intensity": null, "raman_active": true, "kinetic_energy": "O 87%"}, {"frequency_cm-1": 247, "symmetry": "Ag", "relative_intensity": null, "raman_active": true, "kinetic_energy": "O 86%", "motion": "shifts H₂O groups"}, {"frequency_cm-1": 259, "symmetry": "Au", "relative_intensity": 5, "raman_active": false, "kinetic_energy": "O 53%, Ca 34%"}, {"frequency_cm-1": 260, "symmetry": "Au", "relative_intensity": 2, "raman_active": false, "kinetic_energy": "O 55%, Ca 33%"}, {"frequency_cm-1": 263, "symmetry": "Ag", "relative_intensity": null, "raman_active": true, "kinetic_energy": "O 81%", "motion": "shifts H₂O groups"}, {"frequency_cm-1": 276, "symmetry": "Ag", "relative_intensity": null, "raman_active": true, "kinetic_energy": "O 57%, Ca 37%"}, {"frequency_cm-1": 290, "symmetry": "Au", "relative_intensity": 8, "raman_active": false, "kinetic_energy": "O 70%, Ca 21%", "motion": "shifts H₂O groups"}, {"frequency_cm-1": 306, "symmetry": "Au", "relative_intensity": 4, "raman_active": false, "kinetic_energy": "O 70%, Ca 18%", "motion": "shifts H₂O groups"}, {"frequency_cm-1": 309, "symmetry": "Ag", "relative_intensity": null, "raman_active": true, "kinetic_energy": "O 61%, Ca 32%"}, {"frequency_cm-1": 324, "symmetry": "Au", "relative_intensity": 3, "raman_active": false, "kinetic_energy": "O 54%, Ca 35%"}, {"frequency_cm-1": 334, "symmetry": "Ag", "relative_intensity": null, "raman_active": true, "kinetic_energy": "O 58%, Ca 35%", "motion": "shifts H₂O groups"}, {"frequency_cm-1": 397, "symmetry": "Au", "relative_intensity": 0, "raman_active": false, "kinetic_energy": "O 95%", "motion": "bends C₂O₄ groups"}, {"frequency_cm-1": 420, "symmetry": "Au", "relative_intensity": 0, "raman_active": false, "kinetic_energy": "O 92%", "motion": "bends C₂O₄ groups"}, {"frequency_cm-1": 451, "symmetry": "Au", "relative_intensity": 3, "raman_active": false, "kinetic_energy": "H 74%", "motion": "turns H₂O groups"}, {"frequency_cm-1": 481, "symmetry": "Au", "relative_intensity": 6, "raman_active": false, "kinetic_energy": "C 55%, O 26%, H 19%", "motion": "bends C₂O₄ groups"}, {"frequency_cm-1": 496, "symmetry": "Ag", "relative_intensity": null, "raman_active": true, "kinetic_energy": "H 80%, O 18%", "motion": "turns H₂O groups"}, {"frequency_cm-1": 501, "symmetry": "Au", "relative_intensity": 4, "raman_active": false, "kinetic_energy": "C 60%, O 27%", "motion": "bends C₂O₄ groups"}, {"frequency_cm-1": 509, "symmetry": "Ag", "relative_intensity": null, "raman_active": true, "kinetic_energy": "O 73%, H 20%", "motion": "bends C₂O₄ groups"}, {"frequency_cm-1": 519, "symmetry": "Ag", "relative_intensity": null, "raman_active": true, "kinetic_energy": "O 88%", "motion": "bends C₂O₄ groups"}, {"frequency_cm-1": 538, "symmetry": "Au", "relative_intensity": 2, "raman_active": false, "kinetic_energy": "H 85%", "motion": "turns H₂O groups"}, {"frequency_cm-1": 557, "symmetry": "Ag", "relative_intensity": null, "raman_active": true, "kinetic_energy": "H 92%", "motion": "turns H₂O groups"}, {"frequency_cm-1": 598, "symmetry": "Ag", "relative_intensity": null, "raman_active": true, "kinetic_energy": "O 74%", "motion": "bends C₂O₄ groups"}, {"frequency_cm-1": 607, "symmetry": "Ag", "relative_intensity": null, "raman_active": true, "kinetic_energy": "O 71%, C 15%", "motion": "bends C₂O₄ groups"}, {"frequency_cm-1": 608, "symmetry": "Au", "relative_intensity": 13, "raman_active": false, "kinetic_energy": "H 87%", "motion": "turns H₂O groups"}, {"frequency_cm-1": 631, "symmetry": "Ag", "relative_intensity": null, "raman_active": true, "kinetic_energy": "H 74%, O 22%", "motion": "turns H₂O groups"}, {"frequency_cm-1": 641, "symmetry": "Au", "relative_intensity": 15, "raman_active": false, "kinetic_energy": "H 87%", "motion": "turns H₂O groups"}, {"frequency_cm-1": 659, "symmetry": "Ag", "relative_intensity": null, "raman_active": true, "kinetic_energy": "H 88%", "motion": "turns H₂O groups"}, {"frequency_cm-1": 685, "symmetry": "Au", "relative_intensity": 4, "raman_active": false, "kinetic_energy": "H 84%", "motion": "turns H₂O groups"}, {"frequency_cm-1": 703, "symmetry": "Au", "relative_intensity": 10, "raman_active": false, "kinetic_energy": "H 94%", "motion": "turns H₂O groups"}, {"frequency_cm-1": 707, "symmetry": "Ag", "relative_intensity": null, "raman_active": true, "kinetic_energy": "H 91%", "motion": "turns H₂O groups"}, {"frequency_cm-1": 752, "symmetry": "Ag", "relative_intensity": null, "raman_active": true, "kinetic_energy": "H 94%", "motion": "turns H₂O groups"}, {"frequency_cm-1": 785, "symmetry": "Au", "relative_intensity": 4, "raman_active": false, "kinetic_energy": "O 45%, H 38%, C 16%", "motion": "bends C₂O₄ groups"}, {"frequency_cm-1": 799, "symmetry": "Au", "relative_intensity": 9, "raman_active": false, "kinetic_energy": "H 48%, O 38%"}, {"frequency_cm-1": 805, "symmetry": "Au", "relative_intensity": 4, "raman_active": false, "kinetic_energy": "O 51%, H 33%, C 16%", "motion": "bends C₂O₄ groups"}, {"frequency_cm-1": 810, "symmetry": "Ag", "relative_intensity": null, "raman_active": true, "kinetic_energy": "H 92%", "motion": "turns H₂O groups"}, {"frequency_cm-1": 856, "symmetry": "Ag", "relative_intensity": null, "raman_active": true, "kinetic_energy": "C 87%", "motion": "bends C₂O₄ groups"}, {"frequency_cm-1": 863, "symmetry": "Ag", "relative_intensity": null, "raman_active": true, "kinetic_energy": "C 71%, H 20%", "motion": "bends C₂O₄ groups"}, {"frequency_cm-1": 869, "symmetry": "Ag", "relative_intensity": null, "raman_active": true, "kinetic_energy": "H 74%, C 17%", "motion": "turns H₂O groups"}, {"frequency_cm-1": 877, "symmetry": "Au", "relative_intensity": 10, "raman_active": false, "kinetic_energy": "H 95%", "motion": "turns H₂O groups"}, {"frequency_cm-1": 902, "symmetry": "Ag", "relative_intensity": null, "raman_active": true, "kinetic_energy": "O 46%, H 35%, C 19%"}, {"frequency_cm-1": 917, "symmetry": "Ag", "relative_intensity": null, "raman_active": true, "kinetic_energy": "O 71%, C 26%", "motion": "stretches C–C"}, {"frequency_cm-1": 932, "symmetry": "Au", "relative_intensity": 4, "raman_active": false, "kinetic_energy": "H 93%", "motion": "turns H₂O groups"}, {"frequency_cm-1": 953, "symmetry": "Ag", "relative_intensity": null, "raman_active": true, "kinetic_energy": "H 66%, O 25%", "motion": "turns H₂O groups"}, {"frequency_cm-1": 1349, "symmetry": "Au", "relative_intensity": 13, "raman_active": false, "kinetic_energy": "O 55%, C 45%", "motion": "stretches C–O symmetrically"}, {"frequency_cm-1": 1354, "symmetry": "Au", "relative_intensity": 10, "raman_active": false, "kinetic_energy": "O 56%, C 44%", "motion": "stretches C–O symmetrically"}, {"frequency_cm-1": 1469, "symmetry": "Ag", "relative_intensity": null, "raman_active": true, "kinetic_energy": "C 63%, O 37%", "motion": "stretches C–O symmetrically"}, {"frequency_cm-1": 1470, "symmetry": "Ag", "relative_intensity": null, "raman_active": true, "kinetic_energy": "C 64%, O 36%", "motion": "stretches C–O symmetrically"}, {"frequency_cm-1": 1605, "symmetry": "Au", "relative_intensity": 7, "raman_active": false, "kinetic_energy": "H 67%, C 20%", "motion": "bends H₂O groups"}, {"frequency_cm-1": 1605, "symmetry": "Ag", "relative_intensity": null, "raman_active": true, "kinetic_energy": "H 66%, C 23%", "motion": "bends H₂O groups"}, {"frequency_cm-1": 1628, "symmetry": "Au", "relative_intensity": 34, "raman_active": false, "kinetic_energy": "C 62%, O 28%", "motion": "stretches C–O antisymmetrically"}, {"frequency_cm-1": 1633, "symmetry": "Ag", "relative_intensity": null, "raman_active": true, "kinetic_energy": "C 66%, O 23%", "motion": "stretches C–O antisymmetrically"}, {"frequency_cm-1": 1652, "symmetry": "Ag", "relative_intensity": null, "raman_active": true, "kinetic_energy": "H 81%", "motion": "bends H₂O groups"}, {"frequency_cm-1": 1657, "symmetry": "Au", "relative_intensity": 29, "raman_active": false, "kinetic_energy": "H 71%, C 16%", "motion": "bends H₂O groups"}, {"frequency_cm-1": 1668, "symmetry": "Au", "relative_intensity": 5, "raman_active": false, "kinetic_energy": "H 86%", "motion": "bends H₂O groups"}, {"frequency_cm-1": 1681, "symmetry": "Ag", "relative_intensity": null, "raman_active": true, "kinetic_energy": "C 45%, H 37%, O 18%", "motion": "stretches C–O antisymmetrically"}, {"frequency_cm-1": 1686, "symmetry": "Au", "relative_intensity": 30, "raman_active": false, "kinetic_energy": "H 48%, C 34%, O 18%"}, {"frequency_cm-1": 1704, "symmetry": "Ag", "relative_intensity": null, "raman_active": true, "kinetic_energy": "H 87%", "motion": "bends H₂O groups"}, {"frequency_cm-1": 3186, "symmetry": "Au", "relative_intensity": 58, "raman_active": false, "kinetic_energy": "H 94%", "motion": "stretches O–H"}, {"frequency_cm-1": 3191, "symmetry": "Ag", "relative_intensity": null, "raman_active": true, "kinetic_energy": "H 94%", "motion": "stretches O–H"}, {"frequency_cm-1": 3216, "symmetry": "Au", "relative_intensity": 100, "raman_active": false, "kinetic_energy": "H 94%", "motion": "stretches O–H"}, {"frequency_cm-1": 3235, "symmetry": "Ag", "relative_intensity": null, "raman_active": true, "kinetic_energy": "H 94%", "motion": "stretches O–H"}, {"frequency_cm-1": 3490, "symmetry": "Ag", "relative_intensity": null, "raman_active": true, "kinetic_energy": "H 95%", "motion": "stretches O–H"}, {"frequency_cm-1": 3492, "symmetry": "Au", "relative_intensity": 27, "raman_active": false, "kinetic_energy": "H 95%", "motion": "stretches O–H"}, {"frequency_cm-1": 3513, "symmetry": "Au", "relative_intensity": 48, "raman_active": false, "kinetic_energy": "H 94%", "motion": "stretches O–H"}, {"frequency_cm-1": 3513, "symmetry": "Ag", "relative_intensity": null, "raman_active": true, "kinetic_energy": "H 94%", "motion": "stretches O–H"}, {"frequency_cm-1": 3596, "symmetry": "Au", "relative_intensity": 36, "raman_active": false, "kinetic_energy": "H 94%", "motion": "stretches O–H"}, {"frequency_cm-1": 3599, "symmetry": "Ag", "relative_intensity": null, "raman_active": true, "kinetic_energy": "H 94%", "motion": "stretches O–H"}, {"frequency_cm-1": 3607, "symmetry": "Ag", "relative_intensity": null, "raman_active": true, "kinetic_energy": "H 94%", "motion": "stretches O–H"}, {"frequency_cm-1": 3609, "symmetry": "Au", "relative_intensity": 36, "raman_active": false, "kinetic_energy": "H 94%", "motion": "stretches O–H"}]}, "structure": {"cell": {"a": 6.073, "b": 6.986, "c": 8.359, "alpha": 76.38, "beta": 69.31, "gamma": 69.67}, "sites": [["Ca", "2i", 0.0933, 0.2697, 0.1911], ["H", "2i", 0.1575, 0.2114, 0.836], ["H", "2i", 0.2139, 0.0013, 0.5769], ["H", "2i", 0.2671, 0.9793, 0.9137], ["H", "2i", 0.2918, 0.8481, 0.3722], ["H", "2i", 0.3766, 0.8107, 0.6694], ["H", "2i", 0.4629, 0.8664, 0.1847], ["C", "2i", 0.062, 0.398, 0.5489], ["C", "2i", 0.4193, 0.5759, 0.9446], ["O", "2i", 0.0721, 0.409, 0.6935], ["O", "2i", 0.1416, 0.2403, 0.475], ["O", "2i", 0.2207, 0.1225, 0.9312], ["O", "2i", 0.2311, 0.537, 0.9496], ["O", "2i", 0.2483, 0.8508, 0.6129], ["O", "2i", 0.2897, 0.8969, 0.2534], ["O", "2i", 0.4925, 0.7278, 0.8575]], "relaxed_in": "r²SCAN+rVV10", "starting_structure": "a measured one from the Crystallography Open Database"}, "ground_state": {"method": "r²SCAN+rVV10", "program": "dft", "energy_above_hull_meV_per_atom": 28, "magnetic_order": "none"}, "notes_on_the_results": {"notes": ["The Born charges, as means over directions and each element's atoms, are 2.43 for Ca, 0.59 for H, 1.50 for C and −1.28 for O. A line's dipole needn't follow from the mean Born charges, since their principal values run from 0.21 to 1.51 for H, from 0.36 to 2.87 for C and from −2.38 to −0.54 for O."]}, "run_times": {"this_property": ["r²SCAN+rVV10 finite-difference Γ-point phonons with their ground state (32 atoms, 36 k-points): 6.8 min on 16 vCPUs (Intel Xeon).", "r²SCAN DFPT permittivity and Born charges with their ground state (32 atoms, 36 k-points, further k-points of its own for the field's response): 13 s on 16 vCPUs (AMD EPYC).", "Together these used 1.9 vCPU-hours."]}}